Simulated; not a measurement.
{"formula": "RbF", "space_group": "Fm-3m", "property": "the elastic constants, and the bulk, shear and Young's moduli, in HSE06", "method": {"name": "small strains in HSE06, starting from the crystal as relaxed in HSE06", "program": "dft", "run_in": "HSE06", "as_run": ["The DFT code strained the relaxed crystal in HSE06. Its stresses are corrected for a coarse k-mesh by runs of r²SCAN."], "in_general": "The crystal is relaxed in HSE06, with D3 dispersion if its ground state is in HSE06+D3 or has layers, chains or molecules, and strained slightly along each independent direction, in its magnetic order. Each cell's atoms are relaxed on a coarse k-mesh, and r²SCAN's change of stress on a fine one corrects for that, except in magnetic, correlated or nearly gapless insulators. The moduli are Hill's means at 0 K. The DFT code relaxes the crystal and each strained cell's atoms, and gives the stresses. Our own scripts combine them and fit the constants."}, "notes": ["The DFT code strained the relaxed crystal in HSE06. Its stresses are corrected for a coarse k-mesh by runs of r²SCAN."], "structure": {"cell": {"a": 5.691}, "sites": [["Rb", "4a", 0, 0, 0], ["F", "4b", 0.5, 0.5, 0.5]], "relaxed_in": "HSE06", "starting_structure": "a measured one from the Crystallography Open Database"}, "values": {"bulk_modulus_in_HSE06_in_GPa": 27, "shear_modulus_in_HSE06_in_GPa": 14, "Young's_modulus_in_HSE06_in_GPa": 36}, "notes_on_the_results": {"notes": ["Elastic constants in GPa (atoms relaxed under strains of about 1%): C₁₁ = 53.5, C₁₂ = 13.4, C₄₄ = 10.8.", "A polycrystal, by Hill's mean: bulk modulus 26.8 GPa, shear modulus 13.9 GPa, Young's modulus 35.5 GPa, Poisson's ratio 0.28.", "Held at the hybrid's lattice and not its own, and with its atoms relaxed, r²SCAN gives a bulk modulus of 26.1 GPa and a shear modulus of 13.5 GPa."]}, "run_times": {"this_calculation": ["r²SCAN relaxation in a fixed cell for the elastic constants, 3 runs (2 atoms, 7×7×7 k-mesh, 1 step): 1 to 2 s each on 4 vCPUs (Intel Xeon), summing to 5 s.", "HSE06 relaxation in a fixed cell for the elastic constants, 2 runs (2 atoms, 4×4×4 k-mesh, 1 step): 2 s each on 16 vCPUs (Intel Xeon).", "r²SCAN single point for the elastic constants, 4 runs (2 atoms): from 1 s (4×4×4 k-mesh) to 2 s (7×7×7 k-mesh) on 4 vCPUs (Intel Xeon), summing to 5 s.", "Together these used 1.7 vCPU-minutes."]}}